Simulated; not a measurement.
{"formula": "C10H7Br5O", "space_group": "P-1", "property": "spin–orbit splittings at the band edges", "method": {"name": "r²SCAN with spin–orbit coupling", "program": "dft", "known_error": "In our tests on 11 semiconductors with no atom heavier than tellurium, r²SCAN's split-off energies were typically 5% under the measured ones (in Carrier and Wei, arXiv:cond-mat/0403409), while its gaps are usually too narrow, and its spin splittings have had only one test against measurement (Sakano et al., arXiv:1205.3005)."}, "notes": ["The bands, and so the gap, were made self-consistent with spin–orbit coupling, with no atom moved.", "The crystal has an inversion, which with time reversal keeps every level twofold, so no band's spins are split.", "Coordinates of k are in the reciprocal axes of the conventional cell.", "The remaining notes are on the crystal's structure and ground state.", "In a crystal of molecules, the gap in r²SCAN+rVV10 was typically 35 to 45% narrower than by G₀W₀ in our tests."], "structure": {"cell": {"a": 8.777, "b": 8.824, "c": 9.39, "alpha": 100.26, "beta": 110.13, "gamma": 100.23}, "sites": [["C", "2i", 0.0506, 0.0876, 0.2995], ["C", "2i", 0.0516, 0.2251, 0.6914], ["C", "2i", 0.1112, 0.8339, 0.3185], ["C", "2i", 0.1299, 0.2465, 0.2878], ["C", "2i", 0.1113, 0.9717, 0.7112], ["C", "2i", 0.1614, 0.9901, 0.3133], ["C", "2i", 0.1649, 0.1292, 0.7078], ["C", "2i", 0.3159, 0.249, 0.3538], ["C", "2i", 0.3235, 0.0762, 0.3107], ["C", "2i", 0.439, 0.258, 0.8813], ["H", "2i", 0.0999, 0.3487, 0.3452], ["H", "2i", 0.3225, 0.0417, 0.1921], ["H", "2i", 0.3619, 0.2936, 0.4812], ["H", "2i", 0.4351, 0.0539, 0.3921], ["H", "2i", 0.4381, 0.6989, 0.1211], ["H", "2i", 0.3996, 0.356, 0.935], ["H", "2i", 0.4428, 0.1675, 0.9473], ["O", "2i", 0.3239, 0.189, 0.7198], ["Br", "2i", 0.0434, 0.2482, 0.0625], ["Br", "2i", 0.1283, 0.4372, 0.6886], ["Br", "2i", 0.2591, 0.7016, 0.3265], ["Br", "2i", 0.2642, 0.8434, 0.7336], ["Br", "2i", 0.4634, 0.3948, 0.2942]], "relaxed_in": "r²SCAN+rVV10", "starting_structure": "a measured one from the Crystallography Open Database"}, "values": {"r²SCAN_gap_without_the_coupling_eV": 3.45, "r²SCAN_gap_with_the_coupling_eV": 3.44, "valence_top_at": "zone-boundary point k = (0, 0.5, 0)", "conduction_bottom_at": "zone-boundary point k = (0, 0.5, −0.5)", "valence_spin_splitting_meV": 0, "valence_spin_splitting_coefficient_α_eV_Å": 0, "conduction_spin_splitting_meV": 0, "conduction_spin_splitting_coefficient_α_eV_Å": 0}, "ground_state": {"method": "r²SCAN+rVV10", "program": "dft", "energy_above_hull_meV_per_atom": 225, "magnetic_order": "none"}, "notes_on_the_results": {"notes": ["Without the coupling, neither edge is a threefold level that lies clear of the other bands, so no split-off energy is given."]}, "run_times": {"this_property": ["r²SCAN single point, 2 runs (46 atoms): 8 s (18 k-points) and 23 s (80 k-points) on 16 vCPUs (AMD EPYC).", "r²SCAN single point with band energies, 3 runs (46 atoms, 18 k-points): from 10 s (bands at 15 k-points) to 25 s (bands at 76 k-points) on 16 vCPUs (AMD EPYC), summing to 55 s.", "r²SCAN+SOC single point with band energies (46 atoms, 18 k-points, with a search for the band edges over many further k-points): 25 s on 16 vCPUs (AMD EPYC).", "Together these used 30 vCPU-minutes."]}}